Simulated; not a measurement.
{"formula": "Cs2NaSbF6", "space_group": "R-3m", "property": "spin–orbit splittings at the band edges", "method": {"name": "r²SCAN with spin–orbit coupling", "program": "dft", "known_error": "In our tests on 11 semiconductors with no atom heavier than tellurium, r²SCAN's split-off energies were typically 5% under the measured ones (in Carrier and Wei, arXiv:cond-mat/0403409), while its gaps are usually too narrow, and its spin splittings have had only one test against measurement (Sakano et al., arXiv:1205.3005)."}, "notes": ["The bands, and so the gap, were made self-consistent with spin–orbit coupling, with no atom moved.", "The crystal has an inversion, which with time reversal keeps every level twofold, so no band's spins are split.", "Coordinates of k are in the reciprocal axes of the conventional cell.", "The remaining notes are on the crystal's structure and ground state.", "The gap of a halide in r²SCAN is typically 25 to 35% too narrow, by our tests.", "With spin–orbit coupling a gap in r²SCAN is usually too narrow, so it needn't be nearer the real one than the gap without."], "caution": "The crystal's structure or ground state is in some doubt; see the notes after the results.", "structure": {"cell": {"a": 6.488, "c": 32.272}, "sites": [["Cs", "6c", 0, 0, 0.1257], ["Cs", "6c", 0, 0, 0.2815], ["Na", "6c", 0, 0, 0.4045], ["Sb", "3a", 0, 0, 0], ["Sb", "3b", 0, 0, 0.5], ["F", "18h", 0.1523, 0.8477, 0.4573], ["F", "18h", 0.1589, 0.8411, 0.0398]], "relaxed_in": "r²SCAN", "starting_structure": "a calculated one from the Open Quantum Materials Database"}, "values": {"r²SCAN_gap_without_the_coupling_eV": 4.47, "r²SCAN_gap_with_the_coupling_eV": 4.23, "valence_top_at": "near k = (0.25, 0.25, 0)", "conduction_bottom_at": "Γ", "valence_spin_splitting_meV": 0, "valence_spin_splitting_coefficient_α_eV_Å": 0, "conduction_spin_splitting_meV": 0, "conduction_spin_splitting_coefficient_α_eV_Å": 0}, "ground_state": {"method": "r²SCAN", "program": "dft", "energy_above_hull_meV_per_atom": 86, "magnetic_order": "none"}, "notes_on_the_results": {"notes": ["Without the coupling, neither edge is a threefold level that lies clear of the other bands, so no split-off energy is given.", "The remaining notes are on the crystal's structure and ground state.", "Another structure of this formula, one from the Materials Project in space group Fm-3m, lies 22 meV per atom below the crystal."]}, "run_times": {"this_property": ["r²SCAN+SOC single point with band energies (20 atoms, 36 k-points, with a search for the band edges over many further k-points): 11 s on 16 vCPUs (Intel Xeon)."]}}